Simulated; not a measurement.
{"formula": "Sr2Pt4In3Ga", "space_group": "P-4m2", "property": "optical response and colour of a metal", "method": {"name": "r²SCAN", "program": "dft", "known_error": "In our tests on 21 metals, its reflectance near 633 nm missed the measured one by 4 percentage points in the median, but by 19 to 28 in copper, TiN and AuAl₂, and in an earlier test by 38 in VN."}, "notes": ["The spectrum is that of independent particles, without local fields or spin–orbit coupling. The free electrons' damping isn't calculated, but taken as 0.1 eV. The transitions between bands are smeared by 0.1 eV, and their lifetimes, which would smooth peaks and dips, are left out.", "A reflectance is a flat surface's at normal incidence, and the colour is that of its mirror reflection in daylight. They and ε are means over polarisations. The film is free-standing and has that mean ε, and the sunlight is AM1.5G. The sphere is far smaller than the wavelength, and a value for a range is a mean over photon energy.", "The lowest plasmon is taken as the first energy at which ε₁ rises through zero with an ε₂ under 2, or under 5 if that zero is sharp. The strongest peak of energy loss can lie far higher. Over 8 eV ε₁ often grazes zero, so the plasmon can be many eV wide, and another zero could have counted. Its energy hasn't been tested against measurement."], "structure": {"cell": {"a": 4.709, "c": 10.235}, "sites": [["Sr", "2g", 0, 0.5, 0.2412], ["Pt", "1a", 0, 0, 0], ["Pt", "1b", 0.5, 0.5, 0], ["Pt", "2g", 0, 0.5, 0.6159], ["In", "1c", 0.5, 0.5, 0.5], ["In", "2g", 0, 0.5, 0.8742], ["Ga", "1d", 0, 0, 0.5]], "relaxed_in": "r²SCAN", "starting_structure": "a calculated one from the Alexandria database"}, "values": {"unscreened_plasma_energy_of_free_electrons_eV": 4.54, "least_unscreened_plasma_energy_over_polarisations_eV": 3.05, "polarisation_of_plasmon_and_onset": "across c", "lowest_plasmon_eV": 10.92, "interband_onset_eV": null, "reflectance_percent": {"450 nm": 51, "550 nm": 63, "633 nm": 66, "650 nm": 66}, "permittivity_at_633_nm": {"ε1": -10, "ε2": 14}, "interband_ε2": {"0.5 eV": 89, "0.75 eV": 57, "1 eV": 34, "1.25 eV": 23, "1.5 eV": 19, "2 eV": 14, "3 eV": 7.3, "5 eV": 4.9}, "plasmonic_quality_−ε1/ε2_at_633_nm": 0.71, "colour_CIELAB": {"L*": 83, "a*": 0, "b*": 11, "C*": 11}, "sunlight_absorbed_by_an_opaque_piece_percent": 33, "daylight_through_a_10_nm_film_percent": 35, "width_of_hyperbolic_range_eV": 0.0, "absorption_of_a_small_sphere_in_water_um2_per_um3": {"400 to 700 nm": 27, "700 to 1350 nm": 5.1}, "mean_interband_ε2_from_800_to_2500_nm": 41}, "ground_state": {"method": "r²SCAN", "program": "dft", "energy_above_hull_meV_per_atom": 60, "magnetic_order": "none"}, "notes_on_the_results": {"notes": ["The free electrons' plasma energy is 4.54 eV (5.1 across c and 3.0 along c). The plasmon is given for light polarised across c, where the crystal conducts best. That polarisation's ε₁ first rises through zero at 4.79 eV, but with an ε₂ of 4.3 that is too damped to count as a plasmon. With such a loss a zero counts only if its width is under a fifth of its energy, and this one's width is 2.95 eV. The lowest zero that is sharp, or has little loss, is the plasmon at 10.92 eV.", "Up to 8 eV, the mean ε₂ of the transitions between bands has a local peak of 5.5 at 5.5 eV. For light polarised across c, the ε₂ of the transitions between bands is already over 1 at 0.3 eV, the lowest energy that is looked at, so no onset is given. A clear window, in which it stays under 1 just above the plasmon, is looked for only where the plasmon lies under 5 eV.", "Between 0.5 and 5 eV, a small sphere of it in water absorbs with its most prominent peak at 4.00 eV, where its cross-section for each volume is 75 μm² per μm³ and ε is −2.0 + 4.6i for the polarisation that absorbs most. The sphere's plasmon needs ε₁ near −3.5 and a small ε₂.", "From 3.98 eV to 4.79 eV, ε₁ is negative for one polarisation and positive for another, and that is the widest of several such stretches. But to count as hyperbolic it has to be larger in size than ε₂ in both, and no such range is 0.05 eV wide. Within that stretch it comes nearest at 4.31 eV, where ε is −0.90 + 4.2i across c and 0.99 + 4.8i along c."]}, "run_times": {"this_property": ["r²SCAN single point with independent-particle optics (10 atoms, 294 k-points, 147-point k-mesh for the optics, 170 bands, k·p interpolation between the k-points): 1.9 min on 4 vCPUs (AMD EPYC)."]}}